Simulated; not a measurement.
{"formula": "VMoCo6", "space_group": "P4/mmm", "property": "magnetic ordering temperature, exchange couplings and magnons", "method": {"name": "r²SCAN linear response, with a classical Monte Carlo", "program": "The DFT code and UppASD 6.0.2"}, "notes": ["The spins are turned slightly, with all the electrons free to relax, and the energy is mapped on E = −Σ J e·e over pairs of unit vectors, so a positive J favours parallel spins.", "The Curie–Weiss temperature is much rougher than an ordering temperature, and can have the wrong sign where couplings compete.", "A coupling's neighbours are the number of such pairs that an atom of its first site has, on average.", "An element's sites are numbered as they come in the structure.", "The remaining notes are on the crystal's structure and ground state.", "r²SCAN puts the magnetic metals Cr, Fe and Co too low in energy beside many of their compounds, so one that has been made can seem unstable, most of all where that element is among its competing phases.", "r²SCAN can give a metal moments that are too large, or that the real one lacks, and can choose the wrong order."], "caution": "Some of these results are doubtful; see the notes after them.", "structure": {"cell": {"a": 4.998, "c": 3.532}, "sites": [["V", "1a", 0, 0, 0], ["Mo", "1c", 0.5, 0.5, 0], ["Co", "2f", 0, 0.5, 0], ["Co", "4k", 0.2471, 0.2471, 0.5]], "relaxed_in": "r²SCAN", "starting_structure": "a calculated one from the Alexandria database"}, "values": {"curie_temperature_K": 283, "mean_field_temperature_K": 395, "curie_weiss_temperature_K": -509, "model_keeps_the_order": true, "magnon_bandwidth_meV": 708, "spin_wave_stiffness_meV_Å2": 195, "exchange_stiffness_pJ_per_m": 2.4, "mean_spins_with_what_they_induce_μB": {"V": 0.77, "Co1": 0.6, "Co2": 0.58}, "chief_couplings": [{"pair": "Co2–Co2", "distance_Å": 2.47, "neighbours": 2, "spins": "parallel", "J_meV": 4.1}, {"pair": "Co2–Co2", "distance_Å": 2.53, "neighbours": 2, "spins": "parallel", "J_meV": 2.5}, {"pair": "Co2–Co2", "distance_Å": 3.49, "neighbours": 1, "spins": "parallel", "J_meV": -0.5}, {"pair": "Co2–Co2", "distance_Å": 3.53, "neighbours": 2, "spins": "parallel", "J_meV": -3.7}, {"pair": "Co2–Co2", "distance_Å": 3.53, "neighbours": 2, "spins": "parallel", "J_meV": -1.6}, {"pair": "V–Co2", "distance_Å": 2.48, "neighbours": 8, "spins": "opposed", "J_meV": -13.4}, {"pair": "V–Co2", "distance_Å": 4.34, "neighbours": 16, "spins": "opposed", "J_meV": -4.1}, {"pair": "Co1–Co2", "distance_Å": 2.5, "neighbours": 8, "spins": "parallel", "J_meV": 3.5}, {"pair": "V–Co1", "distance_Å": 2.5, "neighbours": 4, "spins": "opposed", "J_meV": -15.6}, {"pair": "V–Co1", "distance_Å": 4.33, "neighbours": 8, "spins": "opposed", "J_meV": -4.7}, {"pair": "V–V", "distance_Å": 3.53, "neighbours": 2, "spins": "parallel", "J_meV": -8.5}]}, "ground_state": {"method": "r²SCAN", "program": "dft", "energy_above_hull_meV_per_atom": 125, "magnetic_order": "ferrimagnetic"}, "notes_on_the_results": {"notes": ["In this calculation it is a metal. The moment on Mo (0.45 μB) counts as induced, and not as a spin. Induced moments are by Hirshfeld's partitioning.", "All of one atom's couplings add up to: V +269, Co1 +48.0, Co2 +42.9 meV. In such a sum each counts as positive where it favours this order. The model fades them out between 12 and 24 Å, and each sum is of the faded ones, though the chief couplings are given whole. In the model, parallel spins lie 93 meV per spin above this order, with the structure held.", "In the model this order is stable against every small turn, so no spiral, canting or other order lies lower.", "Moments this small change their size as they turn, which the model leaves out, so the temperatures may be wrong by a factor of two or more. Couplings that oppose this order cancel 39% of those that favour it. The Monte Carlo's figure is sensitive to errors in that share. In a ferrimagnet the Curie–Weiss temperature describes only the susceptibility far above the transition, and says little about the transition itself.", "The magnons are from linear spin-wave theory without anisotropy. Their stiffness is the geometric mean of three principal values that run from 180 to 220 meV Å². The higher magnons would be broadened by the electrons' spin flips. The model holds these small moments at a fixed size, so its magnons may be far off.", "The response is on a k-mesh of 1,024 points, with a smearing of 0.1 eV.", "A metal's distant couplings converge slowly. In our test on 142 metals of up to 16 atoms, by the force theorem, a k-mesh 1.5 times as fine, with the couplings faded out by 36 Å, changed the mean-field temperature by a median 1%. It changed those stiffnesses and magnon speeds that we would give as values by a median 3%, and one in ten by over 14%, and it reversed the order's stability against small turns in 9 of the metals."]}, "run_times": {"this_property": ["r²SCAN single point (8 atoms, 160 k-points, spin-polarised, light settings): 8 s on 4 vCPUs (Intel Xeon).", "r²SCAN single point with exchange couplings (8 atoms, 1,024 k-points, spin-polarised): 21 min on 8 vCPUs (Intel Xeon).", "UppASD, classical Heisenberg Monte Carlo temperature scan with the model's ground state and spin waves (7 spins and 16,160 couplings per cell, supercells of some thousands of spins): 13 min on 4 vCPUs (AMD EPYC).", "Together these used 3.7 vCPU-hours."]}}